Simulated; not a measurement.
{"step": "cyclo[C(CHCH)CHCHCHCH]* + O* → cyclo[C(CHC)CHCHCHCH]* + OH*", "face": "Ru(0001)", "about": "Part of a network of reactions for the thermal atomic layer deposition of Ru on itself. The slab was cut from the crystal at rev-vdW-DF2's lattice (a = 2.711, c = 4.276 Å), and is 6.4 Å thick, with its lowest 50% of atoms held. In rev-vdW-DF2's tests of this slab with Cl, CO and an adatom, a finer k-mesh than the energies' moved an energy of adsorption by up to 0.01 eV (0.5%), a wider cell (where the site was the same) by 0.01 eV (0.6%), and more held layers by 0.07 eV (3.3%), where the percentages are of those energies' mean size.", "method": "Plane-wave PAW DFT in our DFT code. rev-vdW-DF2 made the structures and vibrations, from starts that learned potentials proposed, and r²SCAN+rVV10, optB88-vdW and RPBE are single points on those structures. optB88-vdW is close kin to rev-vdW-DF2, so their agreement shows little, and RPBE has no dispersion, so it binds large fragments too weakly. A star marks what is adsorbed. Each fragment is alone in its cell on a clean face, where a film that grows is crowded and rough. Energies are electronic, with no zero-point energy unless they say so. The slab is Ru64, with its lowest 32 atoms held, in a cell of 1.02 nm² by 22.5 Å, with a dipole correction. Its k-mesh is 2×2 shifted for structures and 3×3 shifted for energies, which are extrapolated from a Gaussian smearing of 0.2 eV. Each energy had a search for lower electronic states. rev-vdW-DF2's also tested for a magnet, and the other methods have spin only where it found one. Wavenumbers are with the slab held still, so by the reduced mass the stretch of a bond to one of its atoms is too low, by up to about half where that atom is much the lighter. Reactants and products are each at their lowest found, and apart, from runs that aren't among those timed here. Atoms count as bonded within 1.22 times the sum of their covalent radii plus 0.1 Å, and hollows of different stacking aren't told apart.", "search": "The learned potential PET-MAD began 18 scans and 40 guesses with the bonds half made, and refined the lowest, which it also tried at 24 other places. Another learned potential climbed from 32 copies of the lowest tops. DFT tried 1 of the lowest paths, and a lower one may exist. Moves between sites and conformers are taken to be faster than the step. One calculator jumped between all these structures, which is the likely cause of any warning on its trajectory's energy.", "known_errors": ["Against 15 barriers of small molecules on Ru, Rh, Ir and NiAl, derived from measurements (three are those of functionals that match molecular beams, one of them RPBE), the mean absolute error was 0.41 eV (46% of the mean size) in rev-vdW-DF2, 0.50 (55%) in r²SCAN+rVV10, 0.35 (39%) in optB88-vdW and 0.16 (18%) in RPBE. On average rev-vdW-DF2 put the 7 from the gas 0.56 eV (77%) too low, the 5 splittings on the surface 0.29 eV (31%) too low and the 3 recombinations 0.28 eV (22%) too high. In rev-vdW-DF2, 29 differences between them of over 0.2 eV (0.87 on average) were 58% off, and 86% had the right sign. So rev-vdW-DF2 missed our pass mark (0.2 eV and 25%, with differences under 50% off and 85% right in sign). RPBE met it. Trends between faces are barely tested. No measured case had a halogen, a precursor or a large ligand, or was on Mo or a silicide.", "A random 162 steps were searched again on PET-MAD alone, about three times as hard and from another seed. In rev-vdW-DF2 its top was over 0.1 eV lower (about 14% of a typical barrier) in 24, and that much higher in 11. Only 10 of the lower ones were converged saddles that lead to the products, and those were at most 0.5 eV lower.", "As a test of the program alone, VASP made r²SCAN+rVV10 single points on the same structures for 1099 steps of smaller fragments without spin. Its barriers differed from our DFT code's by a mean 0.004 eV (0.6% of their mean size), and by at most 0.03."], "outcome": "The top is a saddle that was converged on DFT's forces, with a negative curvature along its mode. DFT relaxations from its two sides gave the structures before and after it. Those could stop at 0.05 eV/Å, so either may be a shelf and no true minimum.", "top_above_the_reactants_eV": {"rev-vdW-DF2": 1.45, "r²SCAN+rVV10": 1.57, "optB88-vdW": 1.5, "RPBE": 1.47, "range": "0.12 eV, 8% of their mean size (0.12 eV without RPBE)"}, "reaction_energy_eV": {"rev-vdW-DF2": 0.49, "r²SCAN+rVV10": 0.52, "optB88-vdW": 0.51, "RPBE": 0.46, "range": "0.06 eV, 12% of their mean size (0.03 eV without RPBE)", "signs": "agree"}, "rates": {"about": "By transition-state theory, at kT/h over the highest in free energy of the top and the two sides, with no tunnelling, diffusion or count of equivalent paths. Where two fragments meet, a constant is per site, and is to be multiplied by both coverages. The adsorbate's atoms vibrate harmonically on a rigid slab, with imaginary modes and those under 50 cm⁻¹ raised to that, which understates the entropy of what is loosely bound.", "°C": [200, 300, 400], "forward": {"rev-vdW-DF2_zero_point_change_to_the_top_eV": -0.14, "rev-vdW-DF2_prefactor_over_the_top_at_300_°C_per_s": "1.5e+13", "log10_rate_constant_per_s": {"rev-vdW-DF2": [-0.8, 1.7, 3.5], "r²SCAN+rVV10": [-2.1, 0.7, 2.6], "optB88-vdW": [-1.4, 1.2, 3.1], "RPBE": [-1.0, 1.6, 3.3], "range": [1.3, 1.0, 0.9], "range_without_RPBE": [1.3, 1.0, 0.9]}}, "backward": {"rev-vdW-DF2_zero_point_change_to_the_top_eV": -0.14, "rev-vdW-DF2_prefactor_over_the_top_at_300_°C_per_s": "4.3e+12", "log10_rate_constant_per_s": {"rev-vdW-DF2": [3.9, 5.4, 6.5], "r²SCAN+rVV10": [2.9, 4.6, 5.8], "optB88-vdW": [3.5, 5.1, 6.3], "RPBE": [3.4, 5.0, 6.2], "range": [1.0, 0.8, 0.7], "range_without_RPBE": [1.0, 0.8, 0.7]}}}, "in_rev-vdW-DF2": {"apart": {"cyclo[C(CHCH)CHCHCHCH]*": "C to 3 Ru; C to 1 Ru (×6)", "O*": "O to 3 Ru", "cyclo[C(CHC)CHCHCHCH]*": "C to 3 Ru; C to 1 Ru (×5)", "OH*": "O to 3 Ru"}, "along_the_path": {"before": {"eV_against_the_top_on_the_structures_mesh": -1.32, "parting_C1–H2_Å": 1.11, "forming_H2–O14_Å": 2.38, "bonded": "C to 2 Ru; C to 1 Ru (×6); O to 3 Ru"}, "top": {"eV_against_the_top_on_the_structures_mesh": 0.0, "parting_C1–H2_Å": 1.49, "forming_H2–O14_Å": 1.27, "bonded": "C to 3 Ru; H to 1 Ru; C to 1 Ru (×5); O to 3 Ru"}, "after": {"eV_against_the_top_on_the_structures_mesh": -0.72, "parting_C1–H2_Å": 2.97, "forming_H2–O14_Å": 0.98, "bonded": "C to 3 Ru; C to 1 Ru (×5); O to 3 Ru"}}, "at_the_top": {"bonds_to_the_slab_Å": {"C1–Ru(s)": [2.02, 2.15, 2.19], "H2–Ru(s)": [1.98], "C3–Ru(s)": [2.16], "C6–Ru(s)": [2.15], "C8–Ru(s)": [2.34], "C10–Ru(s)": [2.51], "C12–Ru(s)": [2.19], "O14–Ru(s)": [2.06, 2.13, 2.25]}, "own_bonds_Å": {"C1–C3": 1.45, "C3–C5": 1.47, "C5–C6": 1.46, "C6–C8": 1.48, "C8–C10": 1.43, "C5–C12": 1.47, "C10–C12": 1.46}, "bader_charge_e": -1.44, "bader_charges_e": {"C1": -0.57, "C3": -0.1, "C5": -0.06, "C6": -0.13, "C8": -0.13, "C10": -0.11, "C12": -0.14, "O14": -0.94}, "work_function_eV": {"clean": 5.3, "with_it": 4.46}, "d_band_centre_of_the_bonded_atoms_when_clean_eV": -1.46, "largest_move_of_a_slab_atom_Å": 0.11, "wavenumbers_cm-1": "1633i 71 129 188 236 252 320 335 349 365 440 481 485 542 576 608 676 724 733 765 776 798 842 867 879 952 975 1029 1105 1120 1172 1243 1269 1307 1319 1353 1369 3022 3077 3078 3091 3108", "structure_Å": "C1 0.00 0.00 1.43; H2 -1.43 -0.04 1.83; C3 1.12 -0.60 2.13; H4 0.98 -1.48 2.76; C5 2.46 0.01 2.11; C6 2.81 1.42 2.11; H7 2.14 2.17 2.55; C8 4.28 1.53 2.19; H9 4.78 2.39 2.62; C10 4.81 0.20 2.23; H11 5.82 -0.04 2.58; C12 3.72 -0.76 2.18; H13 3.77 -1.75 2.63; O14 -2.66 0.00 1.51; Ru(s) -1.42 -0.99 0.09; Ru(s) 1.29 -0.97 0.01; Ru(s) -0.05 1.49 0.06; Ru(s) 2.64 1.43 -0.03; Ru(s) 5.29 1.40 0.07; Ru(s) 4.00 -0.98 0.02; Ru(s) -4.07 -0.96 0.04; Ru(s) -2.79 1.44 0.06"}}, "run_times": ["a search for a fragment's poses with the learned potential PET-MAD (77 atoms): 285 s on 16 vCPUs (AMD EPYC).", "a search for a step's saddles with the learned potential PET-MAD (78 atoms): 1,121 s on 16 vCPUs (AMD EPYC).", "rev-vdW-DF2 search for a saddle and its ends in our DFT code, with the learned potential PET-MAD choosing the steps (78 atoms): 304 s on 16 vCPUs (AMD EPYC).", "rev-vdW-DF2 relaxation of a slab in our DFT code (64 atoms): 29 s on 16 vCPUs (AMD EPYC).", "rev-vdW-DF2 single point on a slab in our DFT code, with a search for lower electronic states, 3 runs (64 to 78 atoms): 16 to 310 s each on 16 vCPUs (AMD EPYC).", "r²SCAN+rVV10 single point on a slab in our DFT code, with a search for lower electronic states, 2 runs (64 to 78 atoms): 130 to 161 s each on 16 vCPUs (AMD EPYC).", "optB88-vdW single point on a slab in our DFT code, with a search for lower electronic states, 2 runs (64 to 78 atoms): 32 to 42 s each on 16 vCPUs (AMD EPYC).", "RPBE single point on a slab in our DFT code, with a search for lower electronic states, 2 runs (64 to 78 atoms): 24 to 32 s each on 16 vCPUs (AMD EPYC).", "searches for saddles and their ends with a learned potential, and not DFT (78 atoms): 15 s on one shared H100.", "rev-vdW-DF2 force constants of an adsorbate by finite differences in our DFT code, 3 runs (78 atoms): 248 to 394 s each on 16 vCPUs (AMD EPYC)."]}